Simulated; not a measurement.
{"material": "PtIn₂ on 6H-SiC(000-1)", "family": "contacts to silicon carbide", "design": {"semiconductor": "6H-SiC", "face": "(000-1)", "contact": "PtIn2"}, "name": "PtIn₂ on 6H-SiC(000-1)", "semiconductor": "6H-SiC", "semiconductor_face": "(000-1)", "contact": "PtIn2", "contact_structure": "relaxed from COD 9009697", "contact_space_group": "Fm-3m", "spin": "none, so any magnetic order is left out", "terminating_element": null, "segregated_element": null, "method": "Periodic cells of alternating semiconductor and contact, each with two interfaces and its own orientation of the contact, which takes the strain. The learned potential PET-MAD chose each cell's endings and arrangement. Our DFT code then relaxed all but the semiconductor's middle in r²SCAN (PAW, 480 eV). A barrier joins r²SCAN's Fermi level to the bulk's HSE06 band edges through the electrostatic potential in that middle, with spin–orbit coupling in the valence edge. It is the named face's, and the interface energy is the mean of that face's and the opposite one's. The interface energy is against the bulk semiconductor and the strained contact, whose strain energy is the learned potential's, at the chemical potentials given, which are in the middle of any range that is left free, and against the pure element for any added atoms. That with no reservoir has each cell at the potentials that favour it least, of those that the two crystals allow. A relaxation has settled once its forces are under 0.12 eV/Å and the next step promises under 0.03 eV, or once they are under 0.35 eV/Å and two steps have gained under 0.03 eV.", "check_against_measurements": {"summary": "This method failed its comparison with measurements on such contacts. Against 8 published barriers of cleanly laid or reacted contacts on bare 6H-SiC, it was 0.39 eV off (root mean square), and 0.18 eV too high on average. Seven more, on oxygen-covered 3C-SiC, were 0.71 eV too low. Over all 15, the difference between two contacts was 0.51 eV off, which is worse than the 0.41 eV of predicting none, and had the right sign in only 12 of 23 pairs that differ by 0.2 eV or more. Most compounds, and interface energies, are unchecked. The calculated gaps are 0.11 to 0.14 eV under the measured ones in Hara's thesis (Kyoto University). So these values are this method's, and aren't known to be a real contact's.", "properties": {}}, "notes": ["on this polar face the barrier is rough, as the potential's slope in the semiconductor's middle is followed in a straight line to the face", "every interface is clean and at 0 K; the search lets the outer 3 to 4 Å of each crystal mix, which for a reactive metal can take up most or all of the contact, as that may be only 11 Å thick", "the search is short and can miss the lowest arrangement, and the barriers have no image lowering or band bending", "the k-mesh is shifted to leave out the zone's centre, so states at a band's very edge aren't sampled; a negative barrier means that the Fermi level lies in the band, and its size is rough", "VASP supplied the band edges' small steps from the k-mesh to the true extrema, and the spin–orbit shift", "the search could add or remove outer atoms, so the element that meets the contact needn't be the one that usually ends this face"], "electron_barrier_eV": 1.12, "hole_barrier_eV": 1.79, "hse06_band_gap_eV": 2.91, "interface_energy_J_per_m2": 1.71, "interface_energy_with_no_reservoir_J_per_m2": 2.66, "values_are": "means over the cells", "cells_without_a_result": 0, "barrier_standard_error_eV": 0.19, "barrier_standard_error_is": "from the 0.27 eV by which such a contact's cells usually scatter", "chemical_potentials_against_the_elements_eV": {"Si": -0.36, "C": -0.36, "Pt": -0.91, "In": -0.46}, "cells": [{"contact_face": "(111)", "contact_strains_percent": [3.8, 3.8], "area_angstrom2": 57.4, "formula": "C56In24Pt16Si64", "electron_barrier_eV": 1.0, "hole_barrier_eV": 1.91, "interface_energy_J_per_m2": 1.67, "rough_electron_barrier_at_the_opposite_face_eV": 1.29, "k_mesh": [4, 4, 1], "largest_force_eV_per_angstrom": 0.044, "relaxation_settled": true, "thickest_mixed_layer_angstrom": 0.3, "contact_atoms": 40, "contact_atoms_over_3.6_angstrom_from_the_semiconductors": 26, "structure_from_the_learned_potential": {"lattice_angstrom": [[6.153, 5.329, 0.0], [-7.692, 2.664, 0.0], [1.251, 3.494, 38.085]], "species": ["In", "In", "In", "In", "In", "In", "Pt", "Si", "Pt", "Pt", "Si", "Si", "Si", "Si", "Si", "Si", "Si", "C", "C", "C", "C", "C", "C", "C", "Si", "Si", "Si", "Si", "Si", "Si", "Si", "C", "C", "C", "C", "C", "C", "C", "Si", "Si", "Si", "Si", "Si", "Si", "Si", "C", "C", "C", "C", "C", "C", "C", "Si", "Si", "Si", "Si", "Si", "Si", "Si", "C", "C", "C", "C", "C", "C", "C", "Si", "Si", "Si", "Si", "Si", "Si", "Si", "C", "C", "C", "C", "C", "C", "C", "Si", "Si", "Si", "Si", "Si", "Si", "Si", "C", "C", "C", "C", "C", "C", "C", "Si", "Si", "Si", "Si", "Si", "Si", "Si", "C", "C", "C", "C", "C", "C", "C", "Si", "Si", "Si", "Si", "Si", "Si", "Si", "C", "C", "C", "C", "C", "C", "C", "Si", "Si", "Si", "Si", "Si", "Si", "Si", "Pt", "Pt", "Pt", "Pt", "In", "In", "In", "In", "In", "In", "Pt", "Pt", "Pt", "In", "In", "In", "In", "In", "In", "Pt", "Pt", "Pt", "In", "In", "In", "In", "In", "In", "Pt", "Pt", "Pt"], "cartesian_positions_angstrom": [[-5.039, 4.359, -15.437], [-1.92, 0.928, -15.128], [-0.371, 5.27, -15.122], [-4.33, 1.827, -13.193], [-2.504, 6.821, -13.076], [0.84, 2.753, -13.157], [-4.185, 4.601, -12.895], [-1.946, 3.88, -12.667], [-0.056, 5.403, -12.373], [-1.611, 1.542, -12.388], [-4.588, 4.446, -10.546], [0.019, 7.005, -10.457], [1.437, 4.491, -10.456], [-0.075, 1.766, -10.396], [4.608, 4.493, -10.368], [-1.5, 4.472, -10.336], [-2.992, 1.774, -10.329], [-6.157, 3.527, -9.93], [3.038, 3.577, -9.882], [-3.079, 3.564, -9.769], [1.578, 6.233, -9.747], [-1.557, 6.245, -9.727], [-0.006, 3.531, -9.718], [-1.528, 0.874, -9.612], [-6.148, 3.542, -7.949], [3.063, 3.56, -7.926], [-3.078, 3.562, -7.874], [1.55, 6.219, -7.862], [-1.543, 6.232, -7.848], [0.0, 3.544, -7.848], [-1.534, 0.888, -7.772], [1.547, 2.647, -7.285], [-4.619, 2.671, -7.271], [-3.092, 5.342, -7.266], [0.002, 5.331, -7.252], [-7.667, 2.672, -7.234], [3.069, 5.315, -7.233], [-1.545, 2.676, -7.221], [-4.616, 2.669, -5.361], [-3.083, 5.334, -5.359], [-1.54, 2.673, -5.335], [0.003, 5.329, -5.352], [0.016, 0.002, -5.341], [1.546, 2.656, -5.366], [3.072, 5.321, -5.341], [-6.147, 3.554, -4.718], [3.073, 3.548, -4.719], [-3.081, 3.558, -4.722], [-1.539, 6.215, -4.724], [-1.536, 0.886, -4.72], [0.008, 3.55, -4.724], [1.538, 6.222, -4.722], [-6.153, 3.553, -2.831], [3.077, 3.553, -2.831], [-3.077, 3.553, -2.831], [-1.538, 6.217, -2.831], [-1.538, 0.888, -2.831], [0.0, 3.553, -2.831], [1.538, 6.217, -2.831], [0.0, 1.776, -2.204], [1.538, 4.441, -2.204], [-4.615, 4.441, -2.204], [4.615, 4.441, -2.204], [-3.077, 1.776, -2.204], [-1.538, 4.441, -2.204], [0.0, 7.105, -2.204], [0.0, 1.776, -0.317], [1.538, 4.441, -0.317], [-4.615, 4.441, -0.317], [4.615, 4.441, -0.317], [-3.077, 1.776, -0.317], [-1.538, 4.441, -0.317], [0.0, 7.105, -0.317], [-4.615, 2.664, 0.307], [-3.077, 5.329, 0.307], [-1.538, 2.664, 0.307], [0.0, 5.329, 0.307], [0.0, 0.0, 0.307], [1.538, 2.664, 0.307], [3.077, 5.329, 0.307], [-4.615, 2.664, 2.2], [-3.077, 5.329, 2.2], [-1.538, 2.664, 2.2], [0.0, 5.329, 2.2], [0.0, 0.0, 2.2], [1.538, 2.664, 2.2], [3.077, 5.329, 2.2], [0.0, 1.776, 2.831], [1.538, 4.441, 2.831], [-4.615, 4.441, 2.831], [4.615, 4.441, 2.831], [-3.077, 1.776, 2.831], [-1.538, 4.441, 2.831], [0.0, 7.105, 2.831], [-0.001, 1.784, 4.717], [1.537, 4.43, 4.729], [-4.608, 4.439, 4.714], [4.608, 4.439, 4.71], [-3.081, 1.779, 4.712], [-1.532, 4.434, 4.723], [-0.001, 7.105, 4.701], [-6.151, 3.555, 5.323], [3.08, 3.54, 5.367], [-3.07, 3.554, 5.365], [-1.539, 6.218, 5.323], [-1.544, 0.891, 5.329], [0.0, 3.552, 5.403], [1.532, 6.212, 5.336], [-1.541, 6.233, 7.188], [-6.153, 3.551, 7.192], [-1.553, 0.89, 7.202], [1.53, 6.207, 7.214], [-3.065, 3.553, 7.263], [3.082, 3.53, 7.266], [-0.006, 3.551, 7.33], [3.058, 5.308, 7.819], [-0.012, 0.025, 7.8], [-4.611, 2.644, 7.82], [-0.014, 5.364, 7.893], [-3.039, 5.34, 7.894], [1.544, 2.636, 7.906], [-1.548, 2.641, 7.916], [3.162, 5.507, 9.677], [-7.499, 2.606, 9.668], [-4.875, 2.73, 9.679], [-0.271, 5.782, 9.74], [-2.697, 5.491, 9.767], [-1.797, 2.253, 9.771], [1.71, 2.302, 9.779], [3.221, 3.618, 11.047], [-3.154, 3.634, 11.131], [-0.041, 1.707, 11.278], [1.457, 6.181, 11.291], [-0.443, 4.249, 12.216], [-5.572, 3.229, 12.544], [4.003, 5.766, 12.522], [-3.313, 5.222, 13.759], [1.342, 6.08, 14.228], [-0.138, 1.751, 14.295], [3.921, 5.205, 15.13], [-0.779, 4.391, 14.954], [-5.308, 3.459, 15.19], [-2.763, 2.625, 15.846], [-1.257, 6.972, 15.827], [1.913, 3.457, 15.868], [3.924, 5.246, 17.83], [-0.696, 4.321, 17.718], [-5.342, 3.448, 17.871], [-2.744, 2.569, 18.607], [-1.213, 6.982, 18.584], [1.838, 3.443, 18.613], [-3.257, 5.234, 19.391], [-0.199, 1.678, 19.515], [1.353, 6.099, 19.387], [-2.711, 2.609, 21.346], [-1.151, 7.027, 21.328], [1.815, 3.394, 21.349], [-3.257, 5.209, 22.133], [-0.189, 1.677, 22.327], [1.374, 6.126, 22.117]]}, "structure_relaxed_in_r2scan": {"lattice_angstrom": [[6.153, 5.329, 0.0], [-7.692, 2.664, 0.0], [1.194, 3.506, 38.086]], "species": ["In", "In", "In", "In", "In", "In", "Pt", "Si", "Pt", "Pt", "Si", "Si", "Si", "Si", "Si", "Si", "Si", "C", "C", "C", "C", "C", "C", "C", "Si", "Si", "Si", "Si", "Si", "Si", "Si", "C", "C", "C", "C", "C", "C", "C", "Si", "Si", "Si", "Si", "Si", "Si", "Si", "C", "C", "C", "C", "C", "C", "C", "Si", "Si", "Si", "Si", "Si", "Si", "Si", "C", "C", "C", "C", "C", "C", "C", "Si", "Si", "Si", "Si", "Si", "Si", "Si", "C", "C", "C", "C", "C", "C", "C", "Si", "Si", "Si", "Si", "Si", "Si", "Si", "C", "C", "C", "C", "C", "C", "C", "Si", "Si", "Si", "Si", "Si", "Si", "Si", "C", "C", "C", "C", "C", "C", "C", "Si", "Si", "Si", "Si", "Si", "Si", "Si", "C", "C", "C", "C", "C", "C", "C", "Si", "Si", "Si", "Si", "Si", "Si", "Si", "Pt", "Pt", "Pt", "Pt", "In", "In", "In", "In", "In", "In", "Pt", "Pt", "Pt", "In", "In", "In", "In", "In", "In", "Pt", "Pt", "Pt", "In", "In", "In", "In", "In", "In", "Pt", "Pt", "Pt"], "cartesian_positions_angstrom": [[-4.983, 4.337, -15.4], [-1.87, 0.931, -15.138], [-0.318, 5.287, -15.15], [-4.276, 1.873, -13.219], [-2.494, 6.931, -13.028], [0.883, 2.778, -13.131], [-4.138, 4.678, -12.873], [-1.894, 4.02, -12.664], [-0.018, 5.495, -12.4], [-1.603, 1.682, -12.453], [-4.594, 4.451, -10.536], [0.018, 7.014, -10.448], [1.445, 4.485, -10.454], [-0.084, 1.771, -10.413], [4.613, 4.459, -10.35], [-1.522, 4.449, -10.326], [-3.002, 1.764, -10.36], [-6.163, 3.531, -9.926], [3.032, 3.57, -9.852], [-3.092, 3.551, -9.762], [1.577, 6.229, -9.736], [-1.554, 6.224, -9.72], [-0.01, 3.529, -9.722], [-1.532, 0.859, -9.64], [-6.157, 3.541, -7.944], [3.056, 3.558, -7.913], [-3.089, 3.552, -7.876], [1.55, 6.216, -7.859], [-1.546, 6.222, -7.846], [-0.002, 3.54, -7.855], [-1.539, 0.879, -7.797], [1.54, 2.645, -7.271], [-4.628, 2.668, -7.259], [-3.095, 5.332, -7.258], [0.001, 5.325, -7.243], [-7.675, 2.665, -7.232], [3.069, 5.314, -7.223], [-1.55, 2.668, -7.225], [-4.622, 2.667, -5.358], [-3.086, 5.33, -5.357], [-1.544, 2.668, -5.342], [0.0, 5.326, -5.35], [0.01, 0.0, -5.344], [1.541, 2.654, -5.363], [3.071, 5.319, -5.341], [-6.152, 3.552, -4.714], [3.071, 3.547, -4.716], [-3.082, 3.554, -4.719], [-1.542, 6.214, -4.72], [-1.539, 0.885, -4.717], [0.003, 3.548, -4.721], [1.537, 6.219, -4.718], [-6.153, 3.553, -2.831], [3.077, 3.553, -2.831], [-3.077, 3.553, -2.831], [-1.538, 6.217, -2.831], [-1.538, 0.888, -2.831], [0.0, 3.553, -2.831], [1.538, 6.217, -2.831], [0.0, 1.776, -2.204], [1.538, 4.441, -2.204], [-4.615, 4.441, -2.204], [4.615, 4.441, -2.204], [-3.077, 1.776, -2.204], [-1.538, 4.441, -2.204], [0.0, 7.105, -2.204], [0.0, 1.776, -0.317], [1.538, 4.441, -0.317], [-4.615, 4.441, -0.317], [4.615, 4.441, -0.317], [-3.077, 1.776, -0.317], [-1.538, 4.441, -0.317], [0.0, 7.105, -0.317], [-4.615, 2.664, 0.307], [-3.077, 5.329, 0.307], [-1.538, 2.664, 0.307], [0.0, 5.329, 0.307], [0.0, 0.0, 0.307], [1.538, 2.664, 0.307], [3.077, 5.329, 0.307], [-4.615, 2.664, 2.2], [-3.077, 5.329, 2.2], [-1.538, 2.664, 2.2], [0.0, 5.329, 2.2], [0.0, 0.0, 2.2], [1.538, 2.664, 2.2], [3.077, 5.329, 2.2], [0.0, 1.776, 2.831], [1.538, 4.441, 2.831], [-4.615, 4.441, 2.831], [4.615, 4.441, 2.831], [-3.077, 1.776, 2.831], [-1.538, 4.441, 2.831], [0.0, 7.105, 2.831], [-0.004, 1.785, 4.72], [1.536, 4.43, 4.73], [-4.606, 4.439, 4.714], [4.608, 4.436, 4.714], [-3.082, 1.775, 4.714], [-1.532, 4.434, 4.726], [0.001, 7.102, 4.705], [-6.151, 3.553, 5.316], [3.079, 3.538, 5.364], [-3.07, 3.549, 5.357], [-1.538, 6.218, 5.328], [-1.545, 0.887, 5.327], [0.0, 3.554, 5.4], [1.531, 6.209, 5.338], [-1.542, 6.225, 7.197], [-6.154, 3.55, 7.18], [-1.558, 0.882, 7.2], [1.526, 6.202, 7.22], [-3.062, 3.544, 7.253], [3.077, 3.525, 7.266], [-0.009, 3.551, 7.333], [3.048, 5.3, 7.823], [-0.013, 0.025, 7.804], [-4.612, 2.644, 7.812], [-0.022, 5.366, 7.911], [-3.045, 5.324, 7.883], [1.541, 2.631, 7.896], [-1.549, 2.627, 7.902], [3.135, 5.495, 9.687], [-7.428, 2.69, 9.672], [-4.834, 2.751, 9.672], [-0.315, 5.835, 9.76], [-2.735, 5.39, 9.764], [-1.775, 2.192, 9.743], [1.719, 2.303, 9.762], [3.24, 3.596, 11.036], [-3.084, 3.541, 11.124], [-0.038, 1.786, 11.28], [1.435, 6.225, 11.3], [-0.391, 4.318, 12.256], [-5.525, 3.34, 12.539], [4.005, 5.762, 12.508], [-3.294, 5.24, 13.866], [1.34, 6.126, 14.238], [-0.154, 1.746, 14.279], [3.916, 5.242, 15.115], [-0.77, 4.397, 14.962], [-5.344, 3.483, 15.2], [-2.782, 2.643, 15.844], [-1.256, 7.0, 15.83], [1.903, 3.494, 15.86], [3.929, 5.229, 17.837], [-0.677, 4.326, 17.742], [-5.309, 3.457, 17.891], [-2.71, 2.563, 18.6], [-1.19, 7.024, 18.581], [1.848, 3.456, 18.614], [-3.238, 5.274, 19.389], [-0.192, 1.713, 19.53], [1.353, 6.139, 19.418], [-2.709, 2.611, 21.345], [-1.158, 7.024, 21.312], [1.821, 3.403, 21.334], [-3.253, 5.217, 22.119], [-0.203, 1.71, 22.359], [1.383, 6.138, 22.145]]}}, {"contact_face": "(111)", "contact_strains_percent": [1.9, 1.9], "area_angstrom2": 73.8, "formula": "C81In32Pt22Si91", "electron_barrier_eV": 1.23, "hole_barrier_eV": 1.68, "interface_energy_J_per_m2": 1.76, "rough_electron_barrier_at_the_opposite_face_eV": 1.28, "k_mesh": [4, 4, 1], "largest_force_eV_per_angstrom": 0.091, "relaxation_settled": true, "thickest_mixed_layer_angstrom": 0.3, "contact_atoms": 54, "contact_atoms_over_3.6_angstrom_from_the_semiconductors": 36, "structure_from_the_learned_potential": {"lattice_angstrom": [[9.23, 0.0, 0.0], [4.615, 7.993, 0.0], [1.784, 1.044, 41.059]], "species": ["In", "In", "In", "In", "In", "In", "In", "In", "Pt", "Pt", "Pt", "Si", "Pt", "Pt", "Si", "Si", "Si", "Si", "Si", "Si", "Si", "Si", "Si", "C", "C", "C", "C", "C", "C", "C", "C", "C", "Si", "Si", "Si", "Si", "Si", "Si", "Si", "Si", "Si", "C", "C", "C", "C", "C", "C", "C", "C", "C", "Si", "Si", "Si", "Si", "Si", "Si", "Si", "Si", "Si", "C", "C", "C", "C", "C", "C", "C", "C", "C", "Si", "Si", "Si", "Si", "Si", "Si", "Si", "Si", "Si", "C", "C", "C", "C", "C", "C", "C", "C", "C", "Si", "Si", "Si", "Si", "Si", "Si", "Si", "Si", "Si", "C", "C", "C", "C", "C", "C", "C", "C", "C", "Si", "Si", "Si", "Si", "Si", "Si", "Si", "Si", "Si", "C", "C", "C", "C", "C", "C", "C", "C", "C", "Si", "Si", "Si", "Si", "Si", "Si", "Si", "Si", "Si", "C", "C", "C", "C", "C", "C", "C", "C", "C", "Si", "Si", "Si", "Si", "Si", "Si", "Si", "Si", "Si", "C", "C", "C", "C", "C", "C", "C", "C", "C", "Si", "Si", "Si", "Si", "Si", "Si", "Si", "Si", "Si", "C", "C", "C", "C", "C", "C", "C", "C", "C", "Si", "Si", "Si", "Si", "Si", "Si", "Si", "Si", "Si", "Pt", "Pt", "Pt", "Pt", "Pt", "In", "In", "In", "In", "In", "In", "In", "In", "Pt", "Pt", "Pt", "Pt", "In", "In", "In", "In", "In", "In", "In", "In", "Pt", "Pt", "Pt", "Pt", "In", "In", "In", "In", "In", "In", "In", "In", "Pt", "Pt", "Pt", "Pt"], "cartesian_positions_angstrom": [[4.038, 4.774, -15.534], [8.648, 4.765, -15.442], [6.351, 0.785, -15.444], [1.711, 0.787, -15.354], [11.09, 3.4, -13.54], [13.376, 7.342, -13.529], [6.198, 3.534, -13.445], [8.616, 7.469, -13.354], [6.6, 0.936, -12.744], [8.648, 4.479, -12.739], [3.991, 4.794, -12.767], [8.669, 2.102, -12.538], [1.704, 0.794, -12.455], [10.819, 6.191, -12.209], [4.608, 4.448, -10.51], [6.182, 1.724, -10.49], [7.753, 4.447, -10.487], [2.99, 1.715, -10.458], [6.164, 7.215, -10.457], [9.312, 7.059, -10.388], [12.229, 7.072, -10.355], [10.759, 4.527, -10.356], [9.224, 1.782, -10.284], [6.174, 3.543, -9.913], [4.599, 0.879, -9.857], [7.693, 6.24, -9.855], [4.624, 6.24, -9.853], [3.064, 3.538, -9.853], [9.25, 3.583, -9.717], [7.677, 0.859, -9.717], [1.517, 0.904, -9.627], [10.764, 6.222, -9.559], [6.162, 3.549, -7.962], [7.694, 6.224, -7.914], [4.613, 0.886, -7.916], [4.619, 6.224, -7.913], [3.075, 3.549, -7.913], [7.684, 0.878, -7.838], [9.237, 3.567, -7.838], [1.536, 0.891, -7.788], [10.766, 6.22, -7.743], [4.621, 2.666, -7.31], [6.157, 5.325, -7.31], [7.687, 2.669, -7.267], [7.703, 7.99, -7.252], [3.1, 5.318, -7.248], [13.837, 7.98, -7.226], [1.548, 2.68, -7.226], [6.138, 0.02, -7.217], [9.207, 5.335, -7.217], [-0.003, -0.007, -5.339], [1.544, 2.673, -5.339], [3.092, 5.321, -5.348], [3.085, -0.004, -5.351], [4.62, 2.667, -5.38], [6.155, 5.327, -5.38], [6.148, 0.013, -5.333], [7.687, 2.668, -5.36], [9.218, 5.33, -5.333], [7.692, 0.893, -4.717], [9.226, 3.551, -4.717], [10.772, 6.216, -4.723], [1.541, 0.888, -4.723], [3.087, 3.549, -4.721], [4.623, 6.211, -4.721], [4.611, 0.898, -4.719], [6.151, 3.555, -4.735], [7.683, 6.217, -4.719], [7.692, 0.888, -2.831], [9.23, 3.553, -2.831], [10.768, 6.217, -2.831], [1.538, 0.888, -2.831], [3.077, 3.553, -2.831], [4.615, 6.217, -2.831], [4.615, 0.888, -2.831], [6.153, 3.553, -2.831], [7.692, 6.217, -2.831], [6.153, 1.776, -2.204], [7.692, 4.441, -2.204], [9.23, 7.105, -2.204], [9.23, 1.776, -2.204], [10.768, 4.441, -2.204], [12.307, 7.105, -2.204], [3.077, 1.776, -2.204], [4.615, 4.441, -2.204], [6.153, 7.105, -2.204], [6.153, 1.776, -0.317], [7.692, 4.441, -0.317], [9.23, 7.105, -0.317], [9.23, 1.776, -0.317], [10.768, 4.441, -0.317], [12.307, 7.105, -0.317], [3.077, 1.776, -0.317], [4.615, 4.441, -0.317], [6.153, 7.105, -0.317], [0.0, 0.0, 0.307], [1.538, 2.664, 0.307], [3.077, 5.329, 0.307], [3.077, 0.0, 0.307], [4.615, 2.664, 0.307], [6.153, 5.329, 0.307], [6.153, 0.0, 0.307], [7.692, 2.664, 0.307], [9.23, 5.329, 0.307], [0.0, 0.0, 2.2], [1.538, 2.664, 2.2], [3.077, 5.329, 2.2], [3.077, 0.0, 2.2], [4.615, 2.664, 2.2], [6.153, 5.329, 2.2], [6.153, 0.0, 2.2], [7.692, 2.664, 2.2], [9.23, 5.329, 2.2], [6.153, 1.776, 2.831], [7.692, 4.441, 2.831], [9.23, 7.105, 2.831], [9.23, 1.776, 2.831], [10.768, 4.441, 2.831], [12.307, 7.105, 2.831], [3.077, 1.776, 2.831], [4.615, 4.441, 2.831], [6.153, 7.105, 2.831], [6.154, 1.775, 4.719], [7.691, 4.437, 4.719], [9.228, 7.104, 4.716], [9.23, 1.775, 4.715], [10.771, 4.438, 4.717], [12.308, 7.105, 4.716], [3.075, 1.774, 4.717], [4.615, 4.438, 4.722], [6.151, 7.104, 4.716], [7.696, 0.887, 5.348], [9.234, 3.549, 5.345], [10.769, 6.216, 5.339], [1.534, 0.887, 5.349], [3.078, 3.546, 5.355], [4.615, 6.216, 5.348], [4.614, 0.89, 5.344], [6.152, 3.549, 5.359], [7.687, 6.213, 5.342], [10.768, 6.216, 7.219], [4.614, 0.893, 7.225], [7.681, 6.208, 7.223], [9.239, 3.55, 7.227], [4.614, 6.212, 7.233], [7.7, 0.889, 7.234], [1.532, 0.885, 7.236], [3.079, 3.54, 7.245], [6.151, 3.549, 7.252], [3.077, -0.003, 7.834], [9.226, 5.327, 7.836], [6.151, 0.007, 7.838], [3.077, 5.319, 7.847], [7.707, 2.67, 7.863], [6.142, 5.325, 7.879], [1.538, 2.657, 7.889], [4.615, 7.983, 7.885], [4.614, 2.655, 7.908], [7.688, 7.981, 9.703], [9.228, 5.343, 9.714], [6.151, 0.01, 9.716], [12.302, 5.323, 9.726], [7.723, 2.681, 9.75], [6.131, 5.32, 9.784], [1.544, 2.652, 9.795], [4.614, 7.972, 9.792], [4.619, 2.65, 9.826], [10.766, 6.24, 10.296], [7.675, 6.206, 10.333], [7.684, 0.894, 10.351], [6.184, 3.545, 10.392], [1.556, 0.86, 10.402], [4.607, 0.853, 10.416], [9.255, 3.588, 10.424], [3.069, 3.555, 10.44], [4.586, 6.194, 10.442], [10.922, 6.071, 12.16], [7.469, 1.142, 12.196], [7.72, 6.452, 12.198], [6.423, 3.294, 12.248], [1.794, 0.57, 12.267], [4.422, 0.374, 12.262], [9.51, 3.995, 12.283], [2.914, 3.807, 12.322], [4.193, 6.14, 12.337], [9.115, 0.159, 13.584], [4.78, 4.18, 13.622], [1.487, 2.492, 13.631], [7.735, 4.65, 13.725], [10.792, 7.898, 13.759], [4.068, 1.763, 14.67], [10.181, 5.474, 14.91], [7.852, 2.169, 14.953], [5.9, 6.222, 14.993], [1.161, 0.837, 16.288], [3.608, 4.48, 16.375], [5.925, 0.336, 16.612], [8.05, 4.544, 16.802], [5.808, 5.876, 17.672], [3.54, 1.791, 17.384], [10.524, 5.731, 17.589], [8.104, 1.858, 17.645], [10.505, 3.111, 18.392], [12.783, 7.179, 18.407], [5.746, 3.154, 18.4], [8.14, 7.206, 18.371], [5.817, 5.83, 20.363], [3.523, 1.819, 20.216], [10.44, 5.835, 20.298], [8.114, 1.832, 20.34], [12.728, 7.164, 21.191], [10.446, 3.151, 21.149], [8.136, 7.167, 21.146], [5.802, 3.15, 21.168], [8.135, 4.495, 22.006], [5.806, 0.5, 22.068], [3.503, 4.485, 22.001], [1.217, 0.503, 22.005], [12.712, 7.172, 23.935], [10.44, 3.152, 23.906], [8.151, 7.165, 23.905], [5.823, 3.13, 23.915], [5.784, 0.506, 24.874], [8.125, 4.488, 24.768], [1.219, 0.484, 24.743], [3.522, 4.473, 24.737]]}, "structure_relaxed_in_r2scan": {"lattice_angstrom": [[9.23, 0.0, 0.0], [4.615, 7.993, 0.0], [1.764, 1.106, 41.058]], "species": ["In", "In", "In", "In", "In", "In", "In", "In", "Pt", "Pt", "Pt", "Si", "Pt", "Pt", "Si", "Si", "Si", "Si", "Si", "Si", "Si", "Si", "Si", "C", "C", "C", "C", "C", "C", "C", "C", "C", "Si", "Si", "Si", "Si", "Si", "Si", "Si", "Si", "Si", "C", "C", "C", "C", "C", "C", "C", "C", "C", "Si", "Si", "Si", "Si", "Si", "Si", "Si", "Si", "Si", "C", "C", "C", "C", "C", "C", "C", "C", "C", "Si", "Si", "Si", "Si", "Si", "Si", "Si", "Si", "Si", "C", "C", "C", "C", "C", "C", "C", "C", "C", "Si", "Si", "Si", "Si", "Si", "Si", "Si", "Si", "Si", "C", "C", "C", "C", "C", "C", "C", "C", "C", "Si", "Si", "Si", "Si", "Si", "Si", "Si", "Si", "Si", "C", "C", "C", "C", "C", "C", "C", "C", "C", "Si", "Si", "Si", "Si", "Si", "Si", "Si", "Si", "Si", "C", "C", "C", "C", "C", "C", "C", "C", "C", "Si", "Si", "Si", "Si", "Si", "Si", "Si", "Si", "Si", "C", "C", "C", "C", "C", "C", "C", "C", "C", "Si", "Si", "Si", "Si", "Si", "Si", "Si", "Si", "Si", "C", "C", "C", "C", "C", "C", "C", "C", "C", "Si", "Si", "Si", "Si", "Si", "Si", "Si", "Si", "Si", "Pt", "Pt", "Pt", "Pt", "Pt", "In", "In", "In", "In", "In", "In", "In", "In", "Pt", "Pt", "Pt", "Pt", "In", "In", "In", "In", "In", "In", "In", "In", "Pt", "Pt", "Pt", "Pt", "In", "In", "In", "In", "In", "In", "In", "In", "Pt", "Pt", "Pt", "Pt"], "cartesian_positions_angstrom": [[4.083, 4.728, -15.544], [8.688, 4.696, -15.425], [6.407, 0.741, -15.407], [1.767, 0.734, -15.375], [11.135, 3.385, -13.553], [13.408, 7.31, -13.56], [6.23, 3.455, -13.453], [8.6, 7.403, -13.347], [6.672, 0.882, -12.68], [8.676, 4.42, -12.712], [4.056, 4.765, -12.779], [8.757, 2.039, -12.551], [1.752, 0.77, -12.482], [10.848, 6.155, -12.24], [4.596, 4.455, -10.517], [6.162, 1.735, -10.478], [7.74, 4.459, -10.483], [2.975, 1.716, -10.465], [6.163, 7.228, -10.458], [9.295, 7.074, -10.396], [12.236, 7.106, -10.371], [10.748, 4.516, -10.356], [9.202, 1.802, -10.266], [6.162, 3.554, -9.892], [4.587, 0.886, -9.849], [7.687, 6.248, -9.847], [4.62, 6.253, -9.857], [3.055, 3.538, -9.852], [9.24, 3.594, -9.7], [7.666, 0.877, -9.697], [1.499, 0.915, -9.626], [10.762, 6.232, -9.592], [6.158, 3.556, -7.957], [7.686, 6.232, -7.915], [4.601, 0.892, -7.916], [4.616, 6.235, -7.92], [3.066, 3.548, -7.918], [7.678, 0.885, -7.834], [9.232, 3.574, -7.835], [1.524, 0.9, -7.796], [10.762, 6.227, -7.766], [4.616, 2.671, -7.298], [6.15, 5.331, -7.298], [7.681, 2.676, -7.252], [7.692, 7.996, -7.245], [3.092, 5.323, -7.253], [13.831, 7.987, -7.216], [1.541, 2.684, -7.216], [6.131, 0.02, -7.216], [9.206, 5.344, -7.216], [-0.007, -0.006, -5.338], [1.541, 2.676, -5.338], [3.088, 5.324, -5.355], [3.079, -0.0, -5.352], [4.615, 2.668, -5.379], [6.151, 5.33, -5.379], [6.142, 0.013, -5.337], [7.684, 2.672, -5.357], [9.216, 5.335, -5.337], [7.688, 0.894, -4.713], [9.225, 3.556, -4.713], [10.77, 6.218, -4.72], [1.537, 0.89, -4.718], [3.083, 3.554, -4.718], [4.618, 6.214, -4.717], [4.608, 0.898, -4.716], [6.148, 3.558, -4.729], [7.682, 6.22, -4.716], [7.692, 0.888, -2.831], [9.23, 3.553, -2.831], [10.768, 6.217, -2.831], [1.538, 0.888, -2.831], [3.077, 3.553, -2.831], [4.615, 6.217, -2.831], [4.615, 0.888, -2.831], [6.153, 3.553, -2.831], [7.692, 6.217, -2.831], [6.153, 1.776, -2.204], [7.692, 4.441, -2.204], [9.23, 7.105, -2.204], [9.23, 1.776, -2.204], [10.768, 4.441, -2.204], [12.307, 7.105, -2.204], [3.077, 1.776, -2.204], [4.615, 4.441, -2.204], [6.153, 7.105, -2.204], [6.153, 1.776, -0.317], [7.692, 4.441, -0.317], [9.23, 7.105, -0.317], [9.23, 1.776, -0.317], [10.768, 4.441, -0.317], [12.307, 7.105, -0.317], [3.077, 1.776, -0.317], [4.615, 4.441, -0.317], [6.153, 7.105, -0.317], [0.0, 0.0, 0.307], [1.538, 2.664, 0.307], [3.077, 5.329, 0.307], [3.077, 0.0, 0.307], [4.615, 2.664, 0.307], [6.153, 5.329, 0.307], [6.153, 0.0, 0.307], [7.692, 2.664, 0.307], [9.23, 5.329, 0.307], [0.0, 0.0, 2.2], [1.538, 2.664, 2.2], [3.077, 5.329, 2.2], [3.077, 0.0, 2.2], [4.615, 2.664, 2.2], [6.153, 5.329, 2.2], [6.153, 0.0, 2.2], [7.692, 2.664, 2.2], [9.23, 5.329, 2.2], [6.153, 1.776, 2.831], [7.692, 4.441, 2.831], [9.23, 7.105, 2.831], [9.23, 1.776, 2.831], [10.768, 4.441, 2.831], [12.307, 7.105, 2.831], [3.077, 1.776, 2.831], [4.615, 4.441, 2.831], [6.153, 7.105, 2.831], [6.154, 1.776, 4.722], [7.691, 4.437, 4.722], [9.228, 7.105, 4.719], [9.23, 1.775, 4.718], [10.771, 4.438, 4.72], [12.308, 7.107, 4.719], [3.073, 1.775, 4.72], [4.615, 4.438, 4.724], [6.151, 7.106, 4.718], [7.695, 0.889, 5.349], [9.234, 3.549, 5.344], [10.769, 6.217, 5.338], [1.533, 0.888, 5.35], [3.078, 3.546, 5.354], [4.615, 6.218, 5.345], [4.613, 0.892, 5.343], [6.152, 3.549, 5.358], [7.686, 6.214, 5.34], [10.766, 6.217, 7.222], [4.613, 0.895, 7.229], [7.679, 6.209, 7.226], [9.238, 3.549, 7.232], [4.615, 6.214, 7.235], [7.697, 0.89, 7.241], [1.529, 0.886, 7.242], [3.08, 3.538, 7.248], [6.15, 3.551, 7.257], [3.076, -0.002, 7.83], [9.224, 5.327, 7.829], [6.149, 0.007, 7.839], [3.077, 5.319, 7.837], [7.705, 2.67, 7.866], [6.14, 5.327, 7.876], [1.54, 2.658, 7.886], [4.611, 7.984, 7.886], [4.616, 2.657, 7.905], [7.681, 7.98, 9.701], [9.226, 5.343, 9.71], [6.149, 0.011, 9.722], [12.303, 5.329, 9.714], [7.716, 2.686, 9.76], [6.131, 5.326, 9.789], [1.542, 2.655, 9.799], [4.603, 7.976, 9.803], [4.622, 2.654, 9.833], [10.77, 6.239, 10.286], [7.677, 6.21, 10.331], [7.675, 0.899, 10.37], [6.182, 3.557, 10.402], [1.548, 0.861, 10.396], [4.6, 0.854, 10.412], [9.257, 3.589, 10.417], [3.074, 3.563, 10.423], [4.58, 6.196, 10.438], [10.898, 6.043, 12.153], [7.424, 1.146, 12.215], [7.735, 6.445, 12.209], [6.413, 3.319, 12.267], [1.761, 0.55, 12.259], [4.451, 0.336, 12.25], [9.507, 4.004, 12.282], [2.924, 3.831, 12.299], [4.18, 6.134, 12.331], [9.093, 0.152, 13.571], [4.758, 4.168, 13.652], [1.524, 2.475, 13.6], [7.756, 4.646, 13.748], [10.784, 7.868, 13.771], [4.069, 1.72, 14.642], [10.192, 5.47, 14.938], [7.843, 2.155, 14.94], [5.897, 6.216, 14.996], [1.159, 0.841, 16.267], [3.616, 4.479, 16.397], [5.926, 0.342, 16.603], [8.033, 4.561, 16.738], [5.815, 5.868, 17.678], [3.561, 1.805, 17.344], [10.539, 5.758, 17.593], [8.124, 1.875, 17.615], [10.518, 3.127, 18.34], [12.799, 7.188, 18.41], [5.776, 3.155, 18.394], [8.14, 7.215, 18.352], [5.791, 5.822, 20.372], [3.512, 1.816, 20.2], [10.444, 5.838, 20.309], [8.094, 1.822, 20.325], [12.736, 7.195, 21.192], [10.446, 3.17, 21.087], [8.127, 7.164, 21.114], [5.8, 3.157, 21.16], [8.158, 4.494, 22.009], [5.823, 0.513, 22.09], [3.505, 4.504, 22.023], [1.226, 0.539, 22.0], [12.715, 7.166, 23.94], [10.437, 3.154, 23.866], [8.148, 7.158, 23.878], [5.814, 3.11, 23.916], [5.806, 0.474, 24.931], [8.135, 4.481, 24.756], [1.24, 0.501, 24.736], [3.526, 4.47, 24.759]]}}], "notes_on_the_results": {"notes": ["the search could add or remove atoms at the chemical potentials given, as if from a reservoir, and the interface energy includes what that gained; had the two crystals been their only source, with pure elements left over, the same cells would give 2.66 J/m², or less if those elements reacted in turn"]}, "run_times": ["structure search with the learned potential PET-MAD, 2 runs (160 to 226 atoms): 906 to 1,063 s each on 16 vCPUs (AMD EPYC).", "r²SCAN relaxation in our DFT code, 2 runs (160 to 226 atoms): 123 to 163 s each on 16 vCPUs (AMD EPYC).", "r²SCAN single point in our DFT code (160 atoms): 962 s on 16 vCPUs (Intel Xeon).", "r²SCAN single point in our DFT code (226 atoms): 281 s on 16 vCPUs (AMD EPYC)."]}